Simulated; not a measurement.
{"film": "amorphous In–Ga oxide (In:Ga = 1:1)", "defect": "one added H", "series": "Added H atoms in amorphous In–Ga oxide (In:Ga = 1:1), from site to site", "method": "Plane-wave PAW DFT in our DFT code, at the one k-point (¼, ¼, ¼) and at the film's own fixed lattice. r²SCAN found the structures, with the middle of a smooth cutoff at 330 eV in the searches and then at 540 eV. HSE06, DD-PBE0 and HISS are single points at those structures, at 510 eV. DD-PBE0 has 1/ε∞ = 0.275 of exact exchange, by the film's calculated ε∞, and HISS is a double range-separated hybrid. An even number of electrons was relaxed without spin, and then tested for a lower magnetic state in r²SCAN, but in the hybrids only at saddles with a narrow gap. \"HSE06, relaxed\" is no single point, but has each structure converged again in HSE06. At each charge DFT relaxed starting structures about the site, and for a full shell that stayed there a learned potential proposed more. The lowest form at the site was taken, which needn't be the lowest in the cell. Where hops were searched, it then settled, step by step, into any lower minimum that it reaches with its electrons kept, either over less than 0.2 eV or, if that minimum is no hop away, by a way no higher than its lowest hop. Values are for the settled form unless they say otherwise. H was searched throughout one sphere, of radius 3.5 Å about an O, so its forms lie at different places. At +1 it's a hydroxyl. At −1 it was searched as H⁻ on metal, and separately as a hydroxyl beside two electrons that metals trap within 4.2 Å of the H, and a level takes the lower of those in each method unless it says otherwise. That second search mostly began by drawing two metals together as the O between them made way. It had no learned potential, hops or settling, so how fast its form arises is unknown, and charge 0 wasn't started from it. A formation energy has the Fermi level at the conduction edge, counts O from ½O₂ and H from ½H₂ at rest, and has Kumagai and Oba's correction for a charge's images. A level (q/q′) is the Fermi level at which those charges tie. Levels are counted from the same method's conduction edge in the perfect cell, with its atoms at rest, so a negative one is in the gap and a positive one in the band. That edge is at Γ, from a 2×2×2 mesh. Electrons that spread over more than a quarter of the atoms are the band's, and give no value. Atoms' shares and charges, lengths and harmonic wavenumbers are r²SCAN's. A free energy adds the ideal gas and three modes for each atom that comes or goes, and no other change in the film's vibrations or edges. To see whether the glass itself had relaxed, each full shell's form was undone, with any missing O put back in the best of up to 25 holes. A form one hop away wasn't, and may include such a gain. It's the end of one of the lowest few hops, and others may end lower. In, Ga and Zn count as bonded to O within 2.65, 2.35 and 2.5 Å, and to H within 2.45, 2.2 and 2.25. A bond to O is broken or made if it passes that by 0.15 Å on both sides. Coordinates are in Å from the O, the vacant site, the H or the middle of two H.", "film's_making": "The film is modelled by 8 cubic, periodic and stoichiometric cells of 180 atoms, with no surface and no hydrogen of their own. A learned potential cooled each from a melt, at 10 K/ps from 1,900 to 700 K, at no pressure. r²SCAN relaxed the cells to zero pressure, though a cube keeps a shear stress of about 1 GPa, and aged them: it put a vacancy (neutral, and +2) or a proton at each O, or a hydride beside each metal atom, relaxed, undid that and relaxed again, and kept any form that was over 0.04 eV lower with no O–O or metal–metal bond. A wider search can still find lower ones. A sputtered or ALD film isn't made so, and its structure may differ.", "known_errors": "At 34 sites r²SCAN's search was repeated with twice the effort and another seed. Of their 60 forms, 49 kept their energy within 0.05 eV. Seven came out lower, by up to 0.4 eV (about 30% of r²SCAN's gap), and four higher, by up to 0.75. Forms in five compositions were relaxed again in cells eight times as large, in r²SCAN at the lower cutoff and with no new search. Some bare vacancies then gave their electrons to the band, and fell by 0.4 to 1.5 eV (30% of r²SCAN's gap or more), so the small cell can hold forms that a film wouldn't. They were all three neutral ones whose filled level lay within 0.3 eV of the conduction edge, three of 13 from there to 0.7, and seven of nine at +1 within 0.6, but none of 13 deeper forms. With electrons kept at the defect, 39 levels moved by 0.05 eV (root mean square; 4% of that gap), and 81 formation energies by 0.06, but 20 others, in which more than five atoms move over 0.5 Å, by 0.18 (15%). At the same structures, 16 r²SCAN levels differed in VASP by 0.04 eV, and 40 formation energies by 0.07 (root mean squares; 3 and 5% of the gap). From each method's conduction edge, 29 levels lay on average 0.57 eV higher in r²SCAN than in the RPA with G₀W₀'s edge, and 0.40 higher in HSE06 (19 and 14% of G₀W₀'s gap). DD-PBE0's and HISS's differed from the RPA's by 2 and 5% of it (root mean squares), though their gaps are 17% wider. Those tests were made before the hydroxyl was searched at −1. With about twice the starts its energy stayed within 0.05 eV at 17 of 24 sites, fell at six, by up to 0.3 eV (about 25% of r²SCAN's gap), and rose at one, by 0.4. A site then also starts from the whole cell's other minima, which lowered about one in eight, by a median of 0.3 eV and up to 1.2. Others may be missed by as much. In cells eight times as large, 20 forms with two electrons trapped beside one H were relaxed again too. Five of the nine whose filled level lay over r²SCAN's conduction edge or within 0.3 eV of it gave them to the band, but none of 11 deeper ones. With their electrons kept, their levels moved by 0.05 eV (root mean square; 3% of r²SCAN's gap). With the hydroxyl, 13 r²SCAN levels differed in VASP by 0.02 eV (2% of the gap), and 11 lay on average 0.57 eV over the RPA's, HSE06's 0.36 over, DD-PBE0's 0.04 under and HISS's 0.06 over (19, 12, 1 and 2% of G₀W₀'s gap). The correction for images puts its whole charge at the H, which by a model of two point charges lowers its level by about 0.02 eV.", "lab_check": "We found no measured thermodynamic level or formation energy of this defect in an amorphous film, so those and their trends with composition are unchecked. r²SCAN and HSE06 make H a shallow donor in crystalline ZnO, In₂O₃ and β-Ga₂O₃, as H or muonium is observed to be, while DD-PBE0 and HISS put its (+1/−1) level 0.3 eV under β-Ga₂O₃'s conduction edge. In dense amorphous InGaZnO₄ each method makes the lowest H⁺ stabler than the lowest H⁻ up to the conduction edge, in all eight cells, and in HSE06 no neutral atom was stable at any of 58 sites, as measured carriers and muons imply. A hydroxyl beside two trapped electrons, which was searched after that check, is stabler than the cell's lowest H⁺ at the edge in one of them in DD-PBE0 and HISS, and in none in r²SCAN or HSE06. With no bar set, H⁻'s filled level there (at the 50 or so sites where it stood out from the valence band) was on average 27% shallower in HSE06 than a measured state that grows with H but may be OH's, and 3 to 6% deeper in HISS and DD-PBE0. Five of hydrogen's harmonic wavenumbers in crystalline ZnO and In₂O₃ were 5.3% from measured ones in r²SCAN (root mean square, with the stretches' anharmonicity taken out), which just misses our bar of 5%. HSE06's gap of amorphous InGaZnO₄ is 21% under measured ones, and DD-PBE0's and HISS's are 8 to 9% over.", "cell": {"atoms": "In36 Ga36 O108", "side_Å": 13.23, "film's_density_g/cm³": 6.02}, "site": "cell 6, site 79, an O that was chosen at random, apart from its cell's others", "cell's_gap_eV": {"r²SCAN": 1.8, "HSE06": 2.84, "DD-PBE0": 3.78, "HISS": 3.79, "HSE06, relaxed": 2.9}, "calculated_static_permittivity_in_the_correction": 12.9, "charges": [{"charge": "+1", "starting_structures": "58, of which 17 went to another place or bonding", "hydrogen_is": "a hydroxyl", "hydrogen": [{"nearest_O_Å": 0.996, "next_O_Å": 1.6, "between_those_O_Å": 2.59, "nearest_O's_metals": "Ga at 1.87 Å (4 O), In at 2.16 Å (5 O)", "Bader_charge_e": 0.62}], "from_the_chosen_site_Å": 2.72, "film's_change": {"furthest_move": "In by 1.01 Å", "move_over_0.5_Å": "2 In and 1 O", "bonds_broken": "3 In–O", "bonds_made": "2 In–O"}, "atoms_within_3.5_Å_xyz": "H 0.00 0.00 0.00; O -0.31 0.92 -0.20; O 0.49 -1.43 0.52; Ga -0.86 1.49 1.50; Ga 2.18 -1.11 -0.14; O 2.24 0.37 -1.48; In -0.59 -2.47 -0.99; In 0.52 1.86 -1.96; O 2.86 0.21 1.05; O -2.16 0.46 2.17; O -3.07 -0.35 -0.62; O 1.39 -2.16 -1.98; O 0.49 1.70 2.78; Ga -2.40 0.46 -2.21; O -1.51 -1.45 -2.55", "H's_wavenumbers_cm⁻¹": [3074, 1227, 892], "formation_energy_eV": {"r²SCAN": -0.76, "HSE06": -0.65, "DD-PBE0": -0.27, "HISS": -0.4, "HSE06, relaxed": -0.61}, "of_which_the_images'_correction_in_r²SCAN_eV": 0.11, "to_add_for_a_free_energy_eV": {"for its H, against 0.05 bar of H₂": {"100 °C": 0.44}}}, {"charge": "0", "searched_without": "any start from the hydroxyl beside trapped electrons, which with one electron may be a form too, and the lowest", "starting_structures": "2, of which 2 gave electrons to the conduction band", "no_form": "r²SCAN found none here, and the hybrids weren't tried."}, {"charge": "−1", "searched_as": "H⁻ on metal", "starting_structures": "45, of which 4 went to another place or bonding and 4 gave electrons to the conduction band", "hydrogen_is": "H on metal", "hydrogen": [{"nearest_O_Å": 2.621, "its_metals": "In at 1.80 Å (4 O), In at 2.02 Å (5 O)", "Bader_charge_e": -0.44}], "from_the_chosen_site_Å": 2.86, "film's_change": {"furthest_move": "O by 1.63 Å", "move_over_0.5_Å": "2 O", "bonds_broken": "1 In–O", "bonds_made": "2 In–O"}, "atoms_within_3.5_Å_xyz": "H 0.00 0.00 0.00; In -0.47 -0.50 1.66; In 1.09 0.31 -1.67; O 1.33 -1.74 -1.44; O -2.25 0.59 1.44; O 1.05 0.43 2.68; O -0.55 -0.49 -2.85; O 0.38 2.30 -1.82; O -1.75 -2.33 -0.54; O 2.84 0.78 -0.59; Ga -0.31 -2.58 -1.61; O -0.91 -2.57 1.99; O 2.78 -1.57 1.16; Ga -3.47 0.27 -0.01", "H's_wavenumbers_cm⁻¹": [1678, 627, 558], "highest_filled_Kohn–Sham_level_with_over_8%_on_H,_where_near_or_over_the_valence_edge_eV": {"r²SCAN": -1.58, "HSE06": -2.5, "DD-PBE0": -3.42, "HISS": -3.37, "HSE06, relaxed": -2.53}, "formation_energy_eV": {"r²SCAN": 1.1, "HSE06": 0.95, "DD-PBE0": 0.52, "HISS": 0.47, "HSE06, relaxed": 0.92}, "of_which_the_images'_correction_in_r²SCAN_eV": 0.1, "a_lower_form_one_hop_away": {"hop": "from H on metal to a hydroxyl", "barrier_in_r²SCAN_eV": 1.57, "formation_energy_eV": {"r²SCAN": 1.02, "HSE06": 0.89, "DD-PBE0": 0.51, "HISS": 0.68, "HSE06, relaxed": 0.85}}, "to_add_for_a_free_energy_eV": {"for its H, against 0.05 bar of H₂": {"100 °C": 0.29}}}, {"charge": "−1", "searched_as": "a hydroxyl beside two trapped electrons", "starting_structures": "101, of which 32 gave electrons to the conduction band, 9 went to another place or bonding and 4 trapped their charge elsewhere in the film", "hydrogen_is": "a hydroxyl", "hydrogen": [{"nearest_O_Å": 0.977, "next_O_Å": 2.13, "between_those_O_Å": 3.09, "nearest_O's_metals": "Ga at 2.06 Å (5 O), In at 2.24 Å (4 O), In at 2.30 Å (5 O)", "Bader_charge_e": 0.6}], "trapped_electrons": {"of_the_highest_filled_level": "In with 4 O has 24% (and gains 0.65 e), In with 4 O has 17% (and gains 0.48 e)", "closest_of_those_metals": "In–In at 2.79 Å, against 3.77 in the perfect film"}, "from_the_chosen_site_Å": 2.73, "film's_change": {"furthest_move": "O by 1.74 Å", "move_over_0.5_Å": "2 O, 2 In and 1 Ga", "bonds_broken": "3 In–O", "bonds_made": "4 In–O"}, "atoms_within_3.5_Å_xyz": "H 0.00 0.00 0.00; O -0.56 0.05 0.80; O 1.56 0.19 -1.44; O -0.79 -1.30 -1.74; Ga -2.42 -0.80 0.47; O 1.44 -2.18 0.66; In 0.34 -1.51 2.24; In -1.41 2.03 1.42; O -2.65 1.08 -0.34; In -1.74 0.83 -2.18; Ga 0.65 -0.78 -2.74; O -1.48 -2.32 1.11; O -0.14 2.45 -1.73; O 0.68 2.44 1.70; In -0.25 -3.01 -0.52; Ga 1.64 2.07 -1.55; In 3.28 -0.07 -0.21", "H's_wavenumbers_cm⁻¹": [3522, 904, 747], "trapped_electrons'_Kohn–Sham_level_eV": {"r²SCAN": -0.81, "HSE06": -1.44, "DD-PBE0": -2.29, "HISS": -2.0, "HSE06, relaxed": -1.53}, "formation_energy_eV": {"r²SCAN": 0.62, "HSE06": 0.5, "DD-PBE0": 0.11, "HISS": 0.3, "HSE06, relaxed": 0.47}, "of_which_the_images'_correction_in_r²SCAN_eV": 0.06, "to_add_for_a_free_energy_eV": {"for its H, against 0.05 bar of H₂": {"100 °C": 0.44}}, "relaxed_at_+1,_in_r²SCAN_at_the_lower_cutoff": {"over_the_form_given_at_+1_eV": 1.25, "film's_furthest_atom_from_its_first_place_Å": 1.7}}], "level_(+1/−1)_from_the_conduction_edge_eV": {"r²SCAN": 0.69, "HSE06": 0.57, "DD-PBE0": 0.19, "HISS": 0.35, "HSE06, relaxed": 0.54}, "that_level_with_each_form_at_−1_eV": {"searched as H⁻ on metal": {"r²SCAN": 0.93, "HSE06": 0.8, "DD-PBE0": 0.4, "HISS": 0.43, "HSE06, relaxed": 0.76}, "searched as a hydroxyl beside two trapped electrons": {"r²SCAN": 0.69, "HSE06": 0.57, "DD-PBE0": 0.19, "HISS": 0.35, "HSE06, relaxed": 0.54}}, "that_level_with_the_lower_forms_one_hop_away_eV": {"r²SCAN": 0.69, "HSE06": 0.57, "DD-PBE0": 0.19, "HISS": 0.35, "HSE06, relaxed": 0.54}, "stable_charge_at_the_conduction_edge,_before_any_hop": {"r²SCAN": "+1", "HSE06": "+1", "DD-PBE0": "+1", "HISS": "+1", "HSE06, relaxed": "+1"}, "those_methods_agree_on_it": true, "notes": ["At charge +1, the film doesn't go back once the defect is undone, but in r²SCAN stays 0.16 eV over where it began."], "note_on_the_runs": "A run of rough relaxations has up to four, with the time of all and the steps of the longest.", "run_times": ["rough r²SCAN relaxations of a search, in our DFT code, 32 runs (180 to 181 atoms): 53 to 782 s each on 8 vCPUs (AMD EPYC, Intel Xeon).", "relaxations with a learned potential, and not DFT, 2 runs (181 atoms): 4 to 5 s each on one shared H100.", "r²SCAN relaxation and single point, in our DFT code, 5 runs (180 to 181 atoms): 272 to 342 s each on 8 vCPUs (AMD EPYC).", "single points in HSE06, DD-PBE0, HISS, with the search for lower states, in our DFT code, 3 runs (180 to 181 atoms): 38 to 57 s each on one H200.", "HSE06 relaxation and single point, in our DFT code, 3 runs (180 to 181 atoms): 25 to 29 s each on one H200.", "r²SCAN force constants by finite differences, in our DFT code, 3 runs (181 atoms): 382 to 1,595 s each on 8 vCPUs (AMD EPYC, Intel Xeon).", "the molecule H₂ in each method, in our DFT code (2 atoms): 149 s on 8 vCPUs (AMD EPYC).", "rough r²SCAN relaxations of a search, in our DFT code, 28 runs (180 to 181 atoms): 163 to 2,954 s each on 4 vCPUs (AMD EPYC, Intel Xeon).", "single points in HSE06, DD-PBE0, HISS, with the search for lower states, in our DFT code (181 atoms): 849 s on 16 vCPUs (AMD EPYC).", "HSE06 relaxation and single point, in our DFT code (181 atoms): 1,797 s on 16 vCPUs (Intel Xeon).", "single points in r²SCAN, HSE06, DD-PBE0, HISS, with the search for lower states, in our DFT code (180 atoms): 139 s on one H200.", "single points in HSE06, with the search for lower states, in our DFT code (180 atoms): 39 s on one H200."]}